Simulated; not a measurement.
{"formula": "NaCeCdCl6", "space_group": "P-31c", "property": "orbital make-up of the electronic states", "method": {"name": "r²SCAN+U (U = 1 eV on Ce), with Löwdin's projections of the states", "program": "dft", "known_error": "We haven't tested it with a U on an f shell, and without a U another choice of orbitals often changes a share by 10 to 60% of itself, and typically moves a centre by 0.1 eV, or by 0.3 for an early metal's d and 0.7 for a metal's p."}, "notes": ["The DFT code projects the states on free atoms' orbitals, made orthogonal by Löwdin's method, and our own script averages over energy, so counts and shares are approximate.", "A shell's centre is the mean energy of the middle 80% of its filled states, over all its element's atoms, and its marks are the means around their 10% and 90% points. Its count includes its share of the bonds, so a formally empty shell has one too.", "In our tests against measurement (in arXiv:1505.05245 and arXiv:2007.11150), r²SCAN put the d states of Zn and Cd 1.6 to 3.2 eV too high.", "The U lowers the filled states of the shell that it acts on and raises the empty ones, so these figures depend on its size.", "The shares of the highest filled and the lowest empty state are means over any states that are degenerate with them. Those within 0.3 eV can differ, since a flatter band nearby can outweigh that state.", "The rest of the states lies in shells that aren't named, such as most elements' outer s, or in no orbital, as between the atoms. Most metals' empty p shells aren't projected on, so their neighbours' counts and shares take in part of that weight.", "The d shell of Ce is wide enough to take in part of the neighbours' states, so its weight in the filled states can be too high.", "These states are calculated without spin–orbit coupling, which would split Ce 4f.", "The remaining notes are on the crystal's structure and ground state.", "In our tests on UO₂, CeO₂ and CeF₃, the gap in r²SCAN+U was about 1 to 3 eV too narrow (against the measured gaps in Chen and Kaltsoyannis, J. Phys. Chem. C 126, 11426, 2022; Lukens et al., Chemical Science, 2023; and Itoh et al., Journal of Luminescence, 2009).", "r²SCAN+U can choose the wrong magnetic order, or give one to a crystal that really has none."], "caution": "The crystal's structure or ground state is in some doubt; see the notes after the results.", "structure": {"cell": {"a": 6.894, "c": 12.32}, "sites": [["Na", "2b", 0, 0, 0], ["Ce", "2c", "1/3", "2/3", 0.25], ["Cd", "2d", "2/3", "1/3", 0.25], ["Cl", "12i", 0.015, 0.3537, 0.6279]], "relaxed_in": "r²SCAN+U (U = 1 eV on Ce)", "starting_structure": "a calculated one from the Alexandria database"}, "values": {"filled_shells": {"Ce 5d": {"electrons_per_atom": 1.5, "centre_eV": null, "lower_mark_eV": null, "upper_mark_eV": -2.6}, "Ce 4f": {"electrons_per_atom": 1.2, "centre_eV": -0.21, "lower_mark_eV": -2.4, "upper_mark_eV": 0.0}, "Cd 4d": {"electrons_per_atom": 10.0, "centre_eV": -8.16, "lower_mark_eV": -8.3, "upper_mark_eV": -7.8}, "Cl 3p": {"electrons_per_atom": 5.5, "centre_eV": -2.92, "lower_mark_eV": -4.1, "upper_mark_eV": -2.1}}, "shares_within_0.3_eV_of_the_valence_band_top_percent": {"Ce 4f": 100}, "shares_within_0.3_eV_of_the_conduction_band_bottom_percent": {"Ce 4f": 96, "Cl 3p": 3, "the rest": 1}, "shares_of_the_highest_filled_state_percent": {"Ce 4f": 100}, "shares_of_the_lowest_empty_state_percent": {"Ce 4f": 96, "Cl 3p": 3, "the rest": 1}, "other_spins_edge_below_the_valence_band_top_eV": 1.97, "other_spins_edge_above_the_conduction_band_bottom_eV": 0.75, "top_and_bottom_have_opposite_spins": false}, "ground_state": {"method": "r²SCAN+U", "program": "dft", "energy_above_hull_meV_per_atom": 43, "magnetic_order": "ferromagnetic", "kind_of_order_is_decided_in_this_method": false}, "notes_on_the_results": {"notes": ["Part of Ce 5d lies far down, among the s bands, which pull its lower mark down to −15.2 eV, and can pull its centre too, which comes out at −5.20 eV, so neither is given as a value.", "Energies are from the valence-band top, and states are counted down to −12 eV, or −17 for Ce 5d, Cd 4d and Cl 3p. A shell may have gaps between its marks, so its centre is a mean and needn't be a level. Weight in a distant band can pull a mark far out, and the centre too.", "The remaining notes are on the crystal's structure and ground state.", "The magnetic order is undecided, since the lowest states are too close to rank with confidence.", "The electrons with a U may settle in several states, and this is the lowest that a search found in this cell."]}, "run_times": {"this_property": ["r²SCAN+U single point with density of states (18 atoms, 75 k-points, 500-point k-mesh for the density of states, spin-polarised): 79 s on 16 vCPUs (Intel Xeon)."]}}